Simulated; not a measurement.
{"formula": "Y6Fe2Sb", "space_group": "Immm", "property": "Mössbauer parameters", "of": {"nucleus": "121Sb"}, "method": {"name": "r²SCAN", "program": "dft", "known_error": "In our tests its isomer shifts missed 16 measured ones by 0.5 mm/s on average, and its quadrupole couplings missed 83 measured ones of various elements, three of them Sb's, by 10% in the median."}, "notes": ["The parameters are for atoms at rest. Velocities are for the γ ray of 37.13 keV. The coupling is eQVzz, for the ground level's tabulated quadrupole moment Q of −543 mb (Stone, IAEA, INDC(NDS)-0833, 2021). A site's number counts its element's sites in the structure's order.", "The hyperfine field rests on the calculated magnetic order, leaves out its orbital and dipolar parts, and isn't given as a value. At Sb in Pd₂MnSb it was 15% too large (Phys. Rev. C 13, OSTI 7362589).", "The isomer shift is against InSb, from the density at the nucleus by a straight line that is fitted to the measured shifts of 16 sites. In our tests that line put InSb itself at +0.47 mm/s, and not at zero. How well it ranks similar crystals hasn't been tested.", "Spin–orbit coupling is left out, which can move the gradients at and beside Sb. In our tests it moved some heavy elements' by next to nothing, and Bi's in Bi₂Se₃ by over half.", "The gradients are those of the magnetic state, whose order, uneven filling of the orbitals or slight distortion can give a site a gradient or an asymmetry that the structure's symmetry forbids.", "The remaining notes are on the crystal's structure and ground state.", "r²SCAN puts the magnetic metals Cr, Fe and Co too low in energy beside many of their compounds, so one that has been made can seem unstable, most of all where that element is among its competing phases.", "r²SCAN can give a metal moments that are too large, or that the real one lacks, and can choose the wrong order."], "values": {"sites": {"Sb1": {"isomer_shift_mm_per_s": 1.25, "quadrupole_coupling_mm_per_s": 2.74, "Vzz_1e21_V_per_m2": -6.25, "asymmetry": 0.37, "Vzz_axis": "along a", "contact_hyperfine_field_T": null}, "Sb2": {"isomer_shift_mm_per_s": 1.39, "quadrupole_coupling_mm_per_s": -2.16, "Vzz_1e21_V_per_m2": 4.92, "asymmetry": 0.12, "Vzz_axis": "along a", "contact_hyperfine_field_T": null}}, "mean_isomer_shift_mm_per_s": 1.32}, "structure": {"cell": {"a": 9.74, "b": 9.651, "c": 10.147}, "sites": [["Y", "8l", 0, 0.1998, 0.1848], ["Y", "8m", 0.2875, 0, 0.2304], ["Y", "8n", 0.3156, 0.2832, 0], ["Fe", "4e", 0.1149, 0, 0], ["Fe", "4i", 0, 0, 0.3919], ["Sb", "2b", 0, 0.5, 0.5], ["Sb", "2d", 0.5, 0, 0.5]], "relaxed_in": "r²SCAN", "starting_structure": "a calculated one from the Alexandria database"}, "ground_state": {"method": "r²SCAN", "program": "dft", "energy_above_hull_meV_per_atom": 100, "magnetic_order": "ferromagnetic"}, "notes_on_the_results": {"notes": ["At Sb1 the calculation gives a contact hyperfine field of +7.9 T, counted as positive along the crystal's net spin moment.", "At Sb2 the calculation gives a contact hyperfine field of −9.4 T, counted as positive along the crystal's net spin moment.", "By Löwdin's projections, Sb1's valence shell holds 1.52 s and 3.86 p electrons, of which the p orbital along the axis of Vzz holds 1.31 electrons, and the two across it 1.28 each on average; Sb2's valence shell holds 1.58 s and 3.95 p electrons, of which the p orbital along the axis of Vzz holds 1.29 electrons, and the two across it 1.33 each on average. These counts move charge from anions to cations, so they compare only between sites with like neighbours, and to about 0.03 electron. In our tests an imbalance of under 0.2 electron followed the gradient poorly. In a few test crystals an s electron was worth about −19 mm/s of shift, and a p electron +1."]}, "run_times": {"this_property": ["r²SCAN single point with electric field gradients, 2 runs (18 atoms, spin-polarised): 2.1 min (192 k-points) and 2.7 min (500 k-points) on 16 vCPUs.", "r²SCAN single point (18 atoms, 192 k-points, spin-polarised): 1.7 min on 16 vCPUs (Intel Xeon).", "Together these used 1.7 vCPU-hours."]}}